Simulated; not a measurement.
{"formula": "TiCoSb", "space_group": "F-43m", "property": "the elastic constants, and the bulk, shear and Young's moduli", "method": {"name": "small strains, starting from the crystal as relaxed in rev-vdW-DF2", "program": "VASP 6.6.1", "run_in": "rev-vdW-DF2", "as_run": ["VASP strained the relaxed crystal, in rev-vdW-DF2."], "in_general": "The cell is strained slightly along each independent direction, its atoms are relaxed, and the elastic constants are read from the stresses, in the ground state's own method and magnetic order. The moduli are Hill's means for a dense polycrystal at 0 K. They say how a perfect crystal gives at first, and nothing of when it yields or breaks. Our DFT code, VASP or ABINIT gives the forces and stresses, and our own scripts fit the constants to them. Outside our DFT code they also relax the atoms, and they correct VASP's stress for its cutoff."}, "notes": ["VASP strained the relaxed crystal, in rev-vdW-DF2."], "structure": {"cell": {"a": 5.859}, "sites": [["Ti", "4a", 0, 0, 0], ["Co", "4c", 0.25, 0.25, 0.25], ["Sb", "4b", 0.5, 0.5, 0.5]], "relaxed_in": "rev-vdW-DF2", "starting_structure": "a calculated one from the Materials Project"}, "values": {"bulk_modulus_in_GPa": 148, "shear_modulus_in_GPa": 77, "Young's_modulus_in_GPa": 196}, "notes_on_the_results": {"notes": ["Elastic constants in GPa (atoms relaxed under strains of about 1%): C₁₁ = 269, C₁₂ = 87.1, C₄₄ = 68.5.", "A polycrystal, by Hill's mean: bulk modulus 148 GPa, shear modulus 76.7 GPa, Young's modulus 196 GPa, Poisson's ratio 0.28."]}, "run_times": {"this_calculation": ["The learned potential PET-OMat, finite-difference Hessian to precondition DFT's relaxation, 2 runs (3 atoms): 8 s each on 4 vCPUs (AMD EPYC).", "VASP, rev-vdW-DF2 relaxation in a fixed cell for the elastic constants, 2 runs (3 atoms, 7×7×7 k-mesh, 3 steps): 91 to 93 s each on 16 vCPUs (AMD EPYC).", "Together these used 50 vCPU-minutes."]}}